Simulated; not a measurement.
{"formula": "Zn3In2Se6", "space_group": "R3", "property": "point defect", "of": {"defect": "Co on Zn's site"}, "method": {"name": "HSE06 supercell at one k-point, with the atoms held where r²SCAN+rVV10 left them after a search in PBEsol, and corrected for its size", "program": "VASP 6.6.1, with our DFT code for the band gap and the permittivities, and pydefect 0.10.1 for the correction", "known_error": "Twelve levels of V to Ni in five semiconductors, none an oxide or halide, lay 0.2 eV too near the valence band on average and up to 0.75."}, "notes": ["Charges from +3 to −3 were calculated, in a supercell of 55 atoms whose images lie 10.4 Å apart. There, at one mean-value k-point, away from Γ, VASP relaxed 39 defect structures with PBEsol, and then, with r²SCAN+rVV10, the best at each charge that the defect held. A relaxation stops, often at its first step in the second functional, once it is predicted to gain under 4 meV more in the first or 8 meV in the second, and that gain is counted. One that runs out of steps may have up to 50 meV left. The size correction (after Kumagai and Oba) uses a static permittivity of 9.7 to 11.1 by axis.", "Where Co has a partly filled d or f shell, its levels are less sure, since its structures and spins come from semilocal functionals, and a hybrid too can misplace such a shell.", "Only the nearest neighbours are listed, so longer bonds may be left out.", "The remaining notes are on the crystal's structure and ground state.", "The gap in r²SCAN+rVV10 is typically 20 to 30% too narrow, by our tests."], "structure": {"cell": {"a": 6.956, "c": 19.848}, "sites": [["Zn", "9b", 0.0016, 0.3139, 0], ["In", "3a", 0, 0, 0.1632], ["In", "3a", 0, 0, 0.4964], ["Se", "3a", 0, 0, 0.2957], ["Se", "3a", 0, 0, 0.6279], ["Se", "3a", 0, 0, 0.9503], ["Se", "9b", 0.0363, 0.3699, 0.456]], "relaxed_in": "r²SCAN+rVV10", "starting_structure": "a calculated one, made by putting other elements into a structure from the Materials Project or the Crystallography Open Database and relaxing it with the learned potential PET-OMat"}, "values": {"host_band_gap_eV": 1.88, "stable_charges": [0], "transition_levels": []}, "ground_state": {"method": "r²SCAN+rVV10", "program": "our DFT code", "energy_above_hull_meV_per_atom": 19, "magnetic_order": "none"}, "notes_on_the_results": {"notes": ["VASP then ran HSE06 on three of the defect's structures and on the perfect cell, with the atoms held. Those are the states that were stable in r²SCAN or might become so, with any other spin that lay lowest in PBEsol but that neither of the two could hold, and the hybrid hasn't tested any other charge. The valence-band top is the perfect cell's highest level, moved by r²SCAN's step from its k-point to the true top, and the gap of 1.9 eV is HSE06's by our DFT code.", "The defect is neutral at every Fermi level, with no level found in the gap. No positive state was found to be stable in the gap (though the crossing (+1/0) lies only 0.38 eV inside the valence band). No negative state was found to be stable in the gap (though the crossing (0/−1) lies only 0.38 eV inside the conduction band).", "Counting from the valence-band top, the study from r²SCAN+rVV10's energies, in the same gap, has (+1/0) at 0.03 eV.", "At a charge of 0, with three unpaired electrons and 93% of the atoms' spin on one Co, it has 4 Se at 2.37 to 2.44 Å, where Zn had 4 Se at 2.39 to 2.52 Å."]}, "run_times": {"this_property": ["Our DFT code, r²SCAN single point, 2 runs (11 atoms): 11 s (50 k-points) and 24 s (162 k-points) on 4 vCPUs (AMD EPYC).", "Our DFT code, r²SCAN single point with band energies, 4 runs (11 atoms): from 11 s (50 k-points, bands at 3 k-points) to 28 s (81 k-points, bands at 4 k-points) on 4 vCPUs, summing to 77 s.", "Our DFT code, HSE06 single point (11 atoms, 4×4×4 k-mesh): 53 s on 16 vCPUs (AMD EPYC).", "Our DFT code, r²SCAN DFPT Γ-point phonons, permittivity and Born charges with their ground state (11 atoms, 98 k-points, further k-points of its own for the field's response): 72 s on 16 vCPUs (AMD EPYC).", "pydefect, finite-size charge corrections, 45 runs: 2 to 4 s each on 4 vCPUs, summing to 2.0 min.", "Its runs, timed or not, include those on the perfect crystal, and the semilocal search for the defect's structures."]}}